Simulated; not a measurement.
{"series": "surface segregation, as the face changes (dopant: S; its sublattice: C sites; crystal: 4H-SiC; cover: H)", "what_changes": "the face", "about": "These values are gathered from the members' own records, and the series may have further members that aren't given here. A pair of members is compared in the methods that have both. The methods disagree on it if two put it in opposite orders, each by more than any stated margin, and it's otherwise too close to tell if one is within that margin. Signs are counted likewise. A percentage is null where the mean size is within the margin. Agreement between methods doesn't show that they're right.", "quantities": [{"quantity": "the segregation energy from a deep layer to the lowest site in the second outermost layer of the atoms that it replaces, with any cover left in place, in eV", "methods_and_checks": ["Plane-wave PAW DFT on slabs in VASP 6.6.1, with no zero-point terms. The structures were relaxed with r²SCAN+rVV10, and any other method is a single point on those. This sort of step missed our check against measurements. Against 6 measured segregation enthalpies on Si(001) and Ge(001), r²SCAN+rVV10 was off by 0.29 eV on average (53% of their mean size), and too low in 4. On the same structures the error was 0.30 eV (53%) in HSE06-D3(BJ), 0.26 eV (47%) in rev-vdW-DF2, 0.28 eV (51%) in RPBE. Of 9 differences over 0.3 eV between those cases, r²SCAN+rVV10 had the right sign in 8, and was off by 0.39 eV (72%) on average. The references are all one laboratory's, from growth that may not have reached equilibrium, and no compound was checked. These checks, and any counts of repeated searches, are from calculations in our DFT code, another code. On our DFT code's structures for 81 cases, VASP's barriers and energies differed from that code's by a mean 0.016 eV in r²SCAN+rVV10 (1.4% of their mean size), by 0.009 eV or less in HSE06-D3(BJ) and RPBE (under 1%), and by 0.031 eV in rev-vdW-DF2 (3%). In the 38 quickest of 64 cases that were repeated whole, r²SCAN+rVV10's values differed by a median 0.013 eV (1%). But three of those searches ended with another path or site, and had values up to fourfold, or 1.5 eV, apart. RPBE has no dispersion term, so can put a state that dispersion binds, as it does a large adsorbed molecule, far too high. The methods' agreement is therefore also counted without it. "], "members": [{"member": "(000-1)", "note": "Its own record lists a doubt.", "r²SCAN+rVV10": -0.25, "HSE06-D3(BJ)": -0.26, "rev-vdW-DF2": -0.17, "RPBE": -0.17}, {"member": "(11-20)", "note": "Its own record lists a doubt.", "r²SCAN+rVV10": -0.87, "HSE06-D3(BJ)": -0.74, "rev-vdW-DF2": -0.98, "RPBE": -0.93}], "agreement": {"margin": 0.03, "all methods but RPBE": {"on_each_member's_sign": {"agree": 2, "disagree": 0}, "on_each_pair's_order": {"agree": 1, "disagree": 0}}, "all methods": {"on_each_member's_sign": {"agree": 2, "disagree": 0}, "on_each_pair's_order": {"agree": 1, "disagree": 0}}, "HSE06-D3(BJ) against r²SCAN+rVV10": {"on_each_member's_sign": {"agree": 2, "disagree": 0}, "on_each_pair's_order": {"agree": 1, "disagree": 0}, "mean_difference": 0.06, "mean_absolute_difference_as_percent_of_the_mean_size": 12.5, "mean_absolute_difference_in_changes_between_members_as_percent_of_their_mean_size": 22.6}, "rev-vdW-DF2 against r²SCAN+rVV10": {"on_each_member's_sign": {"agree": 2, "disagree": 0}, "on_each_pair's_order": {"agree": 1, "disagree": 0}, "mean_difference": -0.015, "mean_absolute_difference_as_percent_of_the_mean_size": 17.0, "mean_absolute_difference_in_changes_between_members_as_percent_of_their_mean_size": 30.6}, "RPBE against r²SCAN+rVV10": {"on_each_member's_sign": {"agree": 2, "disagree": 0}, "on_each_pair's_order": {"agree": 1, "disagree": 0}, "mean_difference": 0.01, "mean_absolute_difference_as_percent_of_the_mean_size": 12.5, "mean_absolute_difference_in_changes_between_members_as_percent_of_their_mean_size": 22.6}}}, {"quantity": "the segregation energy from a deep layer to a bare top site, whose covering atom goes to the gas as half a molecule, in eV", "methods_and_checks": ["Plane-wave PAW DFT on slabs in VASP 6.6.1, with no zero-point terms. The structures were relaxed with r²SCAN+rVV10, and any other method is a single point on those. This sort of step missed our check against measurements. Against 6 measured segregation enthalpies on Si(001) and Ge(001), r²SCAN+rVV10 was off by 0.29 eV on average (53% of their mean size), and too low in 4. On the same structures the error was 0.30 eV (53%) in HSE06-D3(BJ), 0.26 eV (47%) in rev-vdW-DF2, 0.28 eV (51%) in RPBE. Of 9 differences over 0.3 eV between those cases, r²SCAN+rVV10 had the right sign in 8, and was off by 0.39 eV (72%) on average. The references are all one laboratory's, from growth that may not have reached equilibrium, and no compound was checked. These checks, and any counts of repeated searches, are from calculations in our DFT code, another code. On our DFT code's structures for 81 cases, VASP's barriers and energies differed from that code's by a mean 0.016 eV in r²SCAN+rVV10 (1.4% of their mean size), by 0.009 eV or less in HSE06-D3(BJ) and RPBE (under 1%), and by 0.031 eV in rev-vdW-DF2 (3%). In the 38 quickest of 64 cases that were repeated whole, r²SCAN+rVV10's values differed by a median 0.013 eV (1%). But three of those searches ended with another path or site, and had values up to fourfold, or 1.5 eV, apart. RPBE has no dispersion term, so can put a state that dispersion binds, as it does a large adsorbed molecule, far too high. The methods' agreement is therefore also counted without it. "], "members": [{"member": "(000-1)", "note": "Its own record lists a doubt.", "r²SCAN+rVV10": -2.4, "HSE06-D3(BJ)": -2.26, "rev-vdW-DF2": -2.36, "RPBE": -2.42}, {"member": "(11-20)", "note": "Its own record lists a doubt.", "r²SCAN+rVV10": -2.51, "HSE06-D3(BJ)": -2.26, "rev-vdW-DF2": -2.46, "RPBE": -2.6}], "agreement": {"margin": 0.03, "all methods but RPBE": {"on_each_member's_sign": {"agree": 2, "disagree": 0}, "on_each_pair's_order": {"agree": 0, "disagree": 0, "too_close_to_tell": 1}}, "all methods": {"on_each_member's_sign": {"agree": 2, "disagree": 0}, "on_each_pair's_order": {"agree": 0, "disagree": 0, "too_close_to_tell": 1}}, "HSE06-D3(BJ) against r²SCAN+rVV10": {"on_each_member's_sign": {"agree": 2, "disagree": 0}, "on_each_pair's_order": {"agree": 0, "disagree": 0, "too_close_to_tell": 1}, "mean_difference": 0.195, "mean_absolute_difference_as_percent_of_the_mean_size": 7.9, "mean_absolute_difference_in_changes_between_members_as_percent_of_their_mean_size": 100.0}, "rev-vdW-DF2 against r²SCAN+rVV10": {"on_each_member's_sign": {"agree": 2, "disagree": 0}, "on_each_pair's_order": {"agree": 1, "disagree": 0}, "mean_difference": 0.045, "mean_absolute_difference_as_percent_of_the_mean_size": 1.8, "mean_absolute_difference_in_changes_between_members_as_percent_of_their_mean_size": 9.1}, "RPBE against r²SCAN+rVV10": {"on_each_member's_sign": {"agree": 2, "disagree": 0}, "on_each_pair's_order": {"agree": 1, "disagree": 0}, "mean_difference": -0.055, "mean_absolute_difference_as_percent_of_the_mean_size": 2.2, "mean_absolute_difference_in_changes_between_members_as_percent_of_their_mean_size": 63.6}}}]}